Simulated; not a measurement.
{"formula": "Ce2CoNpS5", "space_group": "Cmc2_1", "property": "a calculation that gave no result", "of": {"calculation": "relaxation and ground state"}, "method": {"name": "r²SCAN", "program": "dft"}, "structure": {"left_out_as_possibly_compressed": true, "relaxed_in": null, "starting_structure": "a calculated one from the Alexandria database"}, "notes_on_the_results": {"notes": ["It was stopped before it finished."]}, "run_times": {"relaxation_and_ground_state": ["The learned potential PET-OMat, first guess at the structure, which DFT may not use (18 atoms): 11 s on 4 vCPUs (AMD EPYC).", "r²SCAN single point (18 atoms, 24 k-points, spin-polarised): 9.6 min on 4 vCPUs (Intel Xeon).", "r²SCAN single point, 55 runs (spin-polarised): from 3.5 min (18 atoms, 120 k-points, light settings) to 66 min (36 atoms, 60 k-points, light settings) on 16 vCPUs, summing to 22 h.", "r²SCAN single point, 3 runs (36 atoms, 120 k-points, spin-polarised): 43 min to 2.0 h each on 32 vCPUs (Intel Xeon), summing to 4.1 h.", "r²SCAN relaxation, with its SCF unconverged, 8 runs (spin-polarised): from 4.7 min (36 atoms, 60 k-points) to 28 min (36 atoms, 120 k-points) on 16 vCPUs, summing to 1.8 h.", "r²SCAN relaxation, 2 runs (18 atoms, spin-polarised): 29 min (240 k-points, 7 steps) and 39 min (120 k-points, 8 steps) on 16 vCPUs (Intel Xeon).", "r²SCAN relaxation, 6 runs (36 atoms, 60 k-points, spin-polarised): from 69 min (7 steps) to 2.5 h (8 steps) on 32 vCPUs (Intel Xeon), summing to 11 h.", "r²SCAN single point, with its SCF unconverged, 14 runs (spin-polarised): from 8.2 min (18 atoms, 120 k-points, light settings) to 78 min (36 atoms, 120 k-points) on 16 vCPUs (Intel Xeon), summing to 7.2 h.", "r²SCAN single point, stopped by an error (36 atoms, 72 k-points, spin-polarised, light settings): 19 min on 16 vCPUs (Intel Xeon).", "Together these used 984 vCPU-hours."]}}